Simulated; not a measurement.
{"formula": "CsOsWO6", "space_group": "Imma", "property": "Mössbauer parameters", "of": {"nucleus": "189Os"}, "method": {"name": "r²SCAN", "program": "dft", "known_error": "These runs use the DFT code's usual PAW data, as the ground state did."}, "notes": ["The parameters are for atoms at rest. Velocities are for the γ ray of 36.2 keV. The coupling is eQVzz, for the ground level's tabulated quadrupole moment Q of +860 mb (Stone, IAEA, INDC(NDS)-0833, 2021).", "The hyperfine field rests on the calculated magnetic order, leaves out its orbital and dipolar parts, which can be as large, and isn't given as a value. It has hardly been tested at this nucleus, and may be several times off.", "The isomer shift is against a source of ¹⁸⁹Ir, from the density at the nucleus by a straight line that is fitted to the measured shifts of 5 sites. So few sites, none of them in an alloy, make the known error itself unsure, and three of them are complex ions, which we calculated in salts of our own choice. We haven't compared this nucleus's calculated couplings with measured ones.", "Spin–orbit coupling is left out, which can move the gradients at and beside Os and W. In our tests it moved some heavy elements' by next to nothing, and Bi's in Bi₂Se₃ by over half.", "The gradients are those of the magnetic state, whose order, uneven filling of the orbitals or slight distortion can give a site a gradient or an asymmetry that the structure's symmetry forbids.", "The gradient at Os depends on how its open d shell is filled, which spin–orbit coupling, left out here, can change. In our tests on four salts of Fe with nearly degenerate d orbitals, the splittings were mostly 1.6 to 3 times too large.", "The remaining notes are on the crystal's structure and ground state.", "With spin–orbit coupling a gap in r²SCAN is usually too narrow, so it needn't be nearer the real one than the gap without.", "The magnetic orders were compared without spin–orbit coupling, which is strong on Os, and can change which is lowest.", "r²SCAN can choose the wrong magnetic order, or give one to a crystal that really has none."], "caution": "The crystal's structure or ground state is in some doubt; see the notes after the results.", "structure": {"cell": {"a": 7.207, "b": 7.292, "c": 10.299}, "sites": [["Cs", "4e", 0, 0.25, 0.6208], ["Os", "4c", 0.25, 0.25, 0.25], ["W", "4a", 0, 0, 0], ["O", "4e", 0, 0.25, 0.3093], ["O", "4e", 0, 0.25, 0.938], ["O", "16j", 0.1875, 0.0639, 0.1211]], "relaxed_in": "r²SCAN", "starting_structure": "a calculated one from the Alexandria database"}, "values": {"sites": {"Os": {"isomer_shift_mm_per_s": -0.01, "quadrupole_coupling_mm_per_s": -10.97, "Vzz_1e21_V_per_m2": -15.4, "asymmetry": 0.14, "Vzz_axis": "towards a neighbouring O", "contact_hyperfine_field_T": null}}}, "ground_state": {"method": "r²SCAN", "program": "dft", "energy_above_hull_meV_per_atom": 0, "magnetic_order": "antiferromagnetic"}, "notes_on_the_results": {"notes": ["At Os the calculation gives a contact hyperfine field of size 94.4 T.", "By Löwdin's projections in the DFT code, Os's d orbitals hold 5.68 electrons, and dxy + dx²−y² − (dxz + dyz)/2 − dz² is −0.04, with z along the axis of Vzz. These counts move charge from anions to cations, so they compare only between sites with like neighbours, and to about 0.03 electron. A positive imbalance makes Vzz more positive, but uneven p orbitals, which aren't counted, often outweigh it.", "The remaining notes are on the crystal's structure and ground state.", "Without a U, the gap in r²SCAN of a compound with moments on an open d shell can be several times too narrow."]}, "run_times": {"this_property": ["r²SCAN single point with electric field gradients (18 atoms, 5×5×5 k-mesh, spin-polarised): 70 s on 4 vCPUs (Intel Xeon).", "r²SCAN single point (18 atoms, 5×5×5 k-mesh, spin-polarised): 31 s on 16 vCPUs (Intel Xeon).", "Together these used 13 vCPU-minutes."]}}